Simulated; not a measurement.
{"series": "6.01 guests per nm² at the asymmetric 52.2° boundary (3 -4 0)/(2 -11 10) (Σ75) of RhAl (CsCl type)", "what_changes": "the guest", "about": "These values are gathered from the members' own records, and the series may have further members that aren't given here. A pair of members is compared in the methods that have both. The methods disagree on it if two put it in opposite orders, each by more than any stated margin, and it's otherwise too close to tell if one is within that margin. Signs are counted likewise. A percentage is null where the mean size is within the margin. Agreement between methods doesn't show that they're right.", "quantities": [{"quantity": "the added specific resistance at 300 K, in fΩ m²", "methods_and_checks": ["Plane-wave DFT, of one flat boundary in a small repeat, which r²SCAN relaxed from learned potentials' proposals. Clean, it has about 5.5 fΩ m² in r²SCAN. A resistance is from the Landauer transmission, and leaves out the perfect crystals' ballistic one. We found no usable measurement of what a known amount of an impurity adds to a boundary's resistance. On elemental metals' clean boundaries this method missed its lab check, as in earlier studies, since real polycrystals resisted up to several times as much. These energies haven't been compared with measurements."], "members": [{"member": "Al in place of Rh", "note": "The added resistance includes any change of the host's own form, which wasn't told apart from the guests' effect.", "r²SCAN": -0.62, "PBEsol": -0.66, "LAK": -0.63}, {"member": "Rh in place of Al", "note": "The added resistance includes any change of the host's own form, which wasn't told apart from the guests' effect. Fewer than two of the independent searches ended on a form that r²SCAN puts within 0.03 J/m² of this one, so a lower one may well exist.", "r²SCAN": -0.99, "PBEsol": -0.85, "LAK": -1.23}], "agreement": {"margin": 0.09, "all methods": {"on_each_member's_sign": {"agree": 2, "disagree": 0}, "on_each_pair's_order": {"agree": 1, "disagree": 0}}, "PBEsol against r²SCAN": {"on_each_member's_sign": {"agree": 2, "disagree": 0}, "on_each_pair's_order": {"agree": 1, "disagree": 0}, "mean_difference": 0.05, "mean_absolute_difference_as_percent_of_the_mean_size": 11.2, "mean_absolute_difference_in_changes_between_members_as_percent_of_their_mean_size": 48.6}, "LAK against r²SCAN": {"on_each_member's_sign": {"agree": 2, "disagree": 0}, "on_each_pair's_order": {"agree": 1, "disagree": 0}, "mean_difference": -0.125, "mean_absolute_difference_as_percent_of_the_mean_size": 15.5, "mean_absolute_difference_in_changes_between_members_as_percent_of_their_mean_size": 62.2}}}, {"quantity": "the segregation energy from the bulk, in eV for each guest, which favours the boundary if negative", "methods_and_checks": ["Plane-wave DFT, of one flat boundary in a small repeat, which r²SCAN relaxed from learned potentials' proposals. Clean, it has about 5.5 fΩ m² in r²SCAN. A resistance is from the Landauer transmission, and leaves out the perfect crystals' ballistic one. We found no usable measurement of what a known amount of an impurity adds to a boundary's resistance. On elemental metals' clean boundaries this method missed its lab check, as in earlier studies, since real polycrystals resisted up to several times as much. These energies haven't been compared with measurements."], "members": [{"member": "Al in place of Rh", "note": "The added resistance includes any change of the host's own form, which wasn't told apart from the guests' effect.", "r²SCAN": -1.86, "PBEsol": -1.85, "RPBE": -1.74}, {"member": "Rh in place of Al", "note": "The added resistance includes any change of the host's own form, which wasn't told apart from the guests' effect. Fewer than two of the independent searches ended on a form that r²SCAN puts within 0.03 J/m² of this one, so a lower one may well exist.", "r²SCAN": -0.93, "PBEsol": -0.81, "RPBE": -0.78}], "agreement": {"margin": 0.1, "all methods": {"on_each_member's_sign": {"agree": 2, "disagree": 0}, "on_each_pair's_order": {"agree": 1, "disagree": 0}}, "PBEsol against r²SCAN": {"on_each_member's_sign": {"agree": 2, "disagree": 0}, "on_each_pair's_order": {"agree": 1, "disagree": 0}, "mean_difference": 0.065, "mean_absolute_difference_as_percent_of_the_mean_size": 4.7, "mean_absolute_difference_in_changes_between_members_as_percent_of_their_mean_size": 11.8}, "RPBE against r²SCAN": {"on_each_member's_sign": {"agree": 2, "disagree": 0}, "on_each_pair's_order": {"agree": 1, "disagree": 0}, "mean_difference": 0.135, "mean_absolute_difference_as_percent_of_the_mean_size": 9.7, "mean_absolute_difference_in_changes_between_members_as_percent_of_their_mean_size": 3.2}}}]}